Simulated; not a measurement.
{"formula": "CsAg2IrCl8", "space_group": "P-1", "property": "band gap", "method": {"name": "HSE06, without phonons or spin–orbit coupling", "program": "dft", "known_error": "In our one test on a magnet of a 4d or 5d metal HSE06's gap was about 2 eV wider than the measured one, and in 44 magnetic insulators of 3d metals it missed by 0.7 eV on average."}, "notes": ["The least direct gap is taken within one spin.", "HSE06's band edges were sought on its k-mesh, at points where the ground state's bands lie at or near their edges, and where its own levels pointed to a narrower gap. So a place that symmetry doesn't fix is usually taken from those bands, and is only rough.", "HSE06 with spin–orbit coupling isn't set up here for magnets.", "Spin–orbit coupling, which is left out, may change this gap.", "An atomic sphere holds only a third to three quarters of a 4d or 5d ion's spin.", "Coordinates of k are in the reciprocal axes of the conventional cell.", "The remaining notes are on the crystal's structure and ground state.", "Without a U, r²SCAN+rVV10 can turn an insulating oxide or halide with moments into a metal.", "The magnetic orders were compared without spin–orbit coupling, which is strong on Ir, and can change which is lowest.", "r²SCAN+rVV10 can give a metal moments that are too large, or that the real one lacks, and can choose the wrong order."], "caution": "The crystal's structure or ground state is in some doubt; see the notes after the results.", "structure": {"cell": {"a": 6.304, "b": 6.52, "c": 8.004, "alpha": 75.8, "beta": 84.73, "gamma": 90.98}, "sites": [["Cs", "1a", 0, 0, 0], ["Ag", "2i", 0.4434, 0.5031, 0.2195], ["Ir", "1g", 0, 0.5, 0.5], ["Cl", "2i", 0.0872, 0.5361, 0.7698], ["Cl", "2i", 0.254, 0.7662, 0.3666], ["Cl", "2i", 0.2624, 0.2542, 0.4992], ["Cl", "2i", 0.4906, 0.2205, 0.0612]], "relaxed_in": "r²SCAN+rVV10", "starting_structure": "a calculated one from the Alexandria database"}, "values": {"band_gap_eV": 0.14, "gap_type": "indirect", "valence_top_at": "zone-boundary point k = (0.5, −0.5, 0)", "conduction_bottom_at": "zone-boundary point k = (0, 0.5, 0.5)", "least_direct_gap_eV": 0.19, "least_direct_gap_at": "near k = (−0.22, 0.49, 0.32)", "band_gap_with_spin_orbit_eV": null, "sizes_of_the_largest_moments_within_atomic_spheres_μB": {"Ir": 0.48, "Ag": 0.25, "Cl": 0.2}}, "ground_state": {"method": "r²SCAN+rVV10", "program": "dft", "energy_above_hull_meV_per_atom": 45, "band_gap_eV": 0.0, "band_gap_with_spin_orbit_eV": 0.0, "magnetic_order": "ferromagnetic", "kind_of_order_is_decided_in_this_method": false}, "notes_on_the_results": {"notes": ["Both edges belong to the minority spin.", "The remaining notes are on the crystal's structure and ground state.", "The magnetic order is undecided, since the lowest states are too close to rank with confidence.", "Spin–orbit coupling takes the ground state's density of states at the Fermi level from 0.41 to 0.51 per eV per atom."]}, "run_times": {"this_property": ["HSE06 single point with band energies, 7 runs (12 atoms, 48 k-points, spin-polarised): from 98 s (bands at 7 k-points) to 2.5 min (bands at 15 k-points) on 32 vCPUs (Intel Xeon), summing to 14 min.", "PBEsol+U single point, 6 runs (12 atoms, 12 k-points, spin-polarised): 17 to 31 s each on 4 vCPUs (Intel Xeon), summing to 2.1 min.", "PBEsol+U search for the lowest filling of the orbitals (12 atoms, 12 k-points, spin-polarised, light settings): 3.7 min on 4 vCPUs (Intel Xeon).", "Together these used 7.6 vCPU-hours."]}}